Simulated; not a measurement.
{"formula": "CaZn2As2", "space_group": "P-3m1", "property": "spin–orbit splittings at the band edges", "method": {"name": "r²SCAN with spin–orbit coupling", "program": "dft", "known_error": "In our tests on 11 semiconductors with no atom heavier than tellurium, r²SCAN's split-off energies were typically 5% under the measured ones (in Carrier and Wei, arXiv:cond-mat/0403409), while its gaps are usually too narrow, and its spin splittings have had only one test against measurement (Sakano et al., arXiv:1205.3005)."}, "notes": ["The bands, and so the gap, were made self-consistent with spin–orbit coupling, with no atom moved.", "The crystal has an inversion, which with time reversal keeps every level twofold, so no band's spins are split."], "values": {"r²SCAN_gap_without_the_coupling_eV": 0.87, "r²SCAN_gap_with_the_coupling_eV": 0.78, "valence_top_at": "Γ", "conduction_bottom_at": "Γ", "valence_split_off_energy_eV": 0.29, "valence_spin_splitting_meV": 0, "valence_spin_splitting_coefficient_α_eV_Å": 0, "conduction_spin_splitting_meV": 0, "conduction_spin_splitting_coefficient_α_eV_Å": 0}, "structure": {"cell": {"a": 4.146, "c": 6.988}, "sites": [["Ca", "1a", 0, 0, 0], ["Zn", "2d", "1/3", "2/3", 0.3692], ["As", "2d", "1/3", "2/3", 0.7404]], "relaxed_in": "r²SCAN", "starting_structure": "a measured one from the Crystallography Open Database"}, "ground_state": {"method": "r²SCAN", "program": "dft", "energy_above_hull_meV_per_atom": 0, "magnetic_order": "none"}, "notes_on_the_results": {"notes": ["Without the coupling, the valence edge at Γ has three levels within 100 meV. With it, the second pair of levels there lies 60 meV lower than the first, and the third 331 meV lower. That fits one threefold level which the crystal field has split, with a split-off energy of 289 meV, though the levels' orbitals weren't examined.", "Without the coupling, the conduction edge isn't a threefold level that lies clear of the other bands, so it gets no split-off energy.", "The remaining notes are on the crystal's structure and ground state.", "At its size, the gap in r²SCAN is typically 20 to 40% too narrow, by our tests, and can be under half the real one."]}, "run_times": {"this_property": ["r²SCAN+SOC single point with band energies (5 atoms, 196 k-points, with a search for the band edges): 15 s on 16 vCPUs (AMD EPYC)."]}}